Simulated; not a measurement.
{"formula": "NdAuGe", "space_group": "P6_3mc", "property": "Seebeck coefficient against doping and temperature", "of": {"carriers": "electrons"}, "method": {"name": "Boltzmann equation at a constant relaxation time, on HSE06's bands without spin–orbit coupling, as our own script fitted them to its levels and r²SCAN's", "program": "Our DFT code and BoltzTraP2 26.3.1", "known_error": "In our tests on five undoped semimetals at 300 K, it had the wrong sign in two, and missed the measured coefficients by 8 to 79 μV/K, while it gave another, Fe₂VAl, a false gap of about 1 eV. In later tests with our DFT code on ScAs and WSi₂, whose bands overlap by over 1 eV, it had the right signs, and missed their small coefficients by up to 7 μV/K. Our only test on a doped crystal whose bands overlap by over 0.1 eV in r²SCAN was Cu₃SbSe₄, which is really a semiconductor, and there it missed measured coefficients by up to 370 μV/K. Those tests were with spin–orbit coupling."}, "notes": ["Each mass is that of one parabolic band with as many electrons and the same conductivity or Seebeck coefficient. Those are of the electrons alone, and count the undoped crystal's own among them.", "The values without an axis are for grains of all orientations side by side.", "While one sign of carrier conducts, the coefficient depends on how the relaxation time changes with energy, and not on its length. The second set of values has scattering in proportion to the density of states, which in doped crystals missed measurements by more, nearly always falling short, and sometimes had the wrong sign. Among undoped semimetals it had the measured sign in CoSi, NbP, NbAs, TaAs and ScAs, but on r²SCAN's bands not in Fe₂VAl.", "Doping only moves the Fermi level in the static crystal's bands, which is crude at 10²¹ per cm³. Phonon drag and polarons are left out, and whether the crystal can be so doped or so heated isn't calculated.", "The remaining notes are on the crystal's structure and ground state.", "Nd is calculated as trivalent, with its 4f electrons held in the core, so their moment and levels are left out. Its PAW file is pslibrary's, regenerated with an added f projector that was set by agreement with VASP.", "The ground state's values with spin–orbit coupling are our DFT code's without it, plus the changes that VASP finds in r²SCAN, since our DFT code can't add it with our PAW files that hold 4f electrons in the core."], "caution": "Some of these results are doubtful; see the notes after them.", "values": {"seebeck_coefficient_microvolt_per_K": null}, "structure": {"cell": {"a": 4.44, "c": 7.988}, "sites": [["Nd", "2a", 0, 0, 0], ["Au", "2b", "1/3", "2/3", 0.2336], ["Ge", "2b", "1/3", "2/3", 0.7769]], "relaxed_in": "r²SCAN", "starting_structure": "a calculated one from the Materials Project"}, "ground_state": {"method": "r²SCAN", "program": "our DFT code", "energy_above_hull_meV_per_atom": 0, "magnetic_order_without_4f_moments": "none"}, "notes_on_the_results": {"notes": ["The interpolation misses further points by about 20 meV, which is more than our check allows. So the figures are only a guide, and aren't counted as this crystal's values.", "The bands are r²SCAN's, corrected by a fit to HSE06's own levels at 78 k-points. Near the edges the fit misses a point that is left out of it by about 20 meV, on average.", "The bands have an overlap of 1.03 eV, against an overlap of 0.89 eV in r²SCAN. A narrow gap or an overlap can change much with the method, and these results with it. The 4f electrons of Nd are held in the core. That leaves out their moments, which would scatter the carriers, and their levels, which may lie in the gap and trap them.", "Within 0.3 eV of their bottom, the conduction bands have minima at a point near k = (0.5, 0, 0.19) (6 valleys). Here k is in the reciprocal axes of the conventional cell. Valleys with a barrier of under 15 meV between them count as one.", "These bands leave out spin–orbit coupling, which our DFT code can't give with the PAW files that we made to hold 4f in the core. It would change the coefficient wherever it splits or moves a band's edge. In VASP's r²SCAN, the bands have an overlap of 0.87 eV with it, and an overlap of 0.81 eV without.", "BoltzTraP2 interpolated the bands from 709 k-points that symmetry leaves distinct, and misses further points in and around the overlap by about 20 meV.", "If the real crystal has a gap, even HSE06 may leave it too narrow or closed, since the structure was relaxed without one, which can move the bonds that set it.", "The undoped crystal's own electrons and holes change the coefficient by 10 μV/K or more up to 10²¹ per cm³ at 300 K, up to 10²¹ at 600 K and up to 10²¹ at 900 K, and the second set's often at heavier doping and lower temperature too. Those values hang on the overlap, and on giving electrons and holes the same relaxation time.", "The undoped values hang on the overlap, and the coefficient above all on the assumption that electrons and holes have the same relaxation time. At 300, 600 and 900 K the two sets disagree even in its sign, so the bands alone don't settle it.", "The highest power factor is sought among the dopings of 10¹⁷ to 10²¹ per cm³ that give the coefficient the carriers' own sign, and leave the Fermi level within 0.5 eV of the overlap. At 300, 600 and 900 K it is still rising at one of those limits. At 300, 600 and 900 K its coefficient is under 100 μV/K in size, so the carriers' own conduction of heat would leave a poor thermoelectric.", "The remaining notes are on the crystal's structure and ground state.", "Learned potentials relaxed some other structures of this formula and put them higher, and DFT didn't calculate them, so one may still be lower."]}, "run_times": {"this_property": ["Our DFT code, r²SCAN single point with band energies, 6 runs (6 atoms, 600 k-points): from 15 s (bands at 10 k-points) to 29 s (bands at 210 k-points) on 4 vCPUs (AMD EPYC), summing to 1.8 min.", "Our DFT code, r²SCAN single point with band energies, 2 runs (6 atoms, 600 k-points): 12 s (bands at 243 k-points) and 16 s (bands at 248 k-points) on 16 vCPUs (AMD EPYC).", "Gaussian-process model of a hybrid's correction to the bands, 4 runs: 2 s each on 4 vCPUs (AMD EPYC), summing to 8 s.", "Our DFT code, HSE06 single point with band energies, 3 runs (6 atoms, 75 k-points, light settings): from 2.0 min (bands at 20 k-points) to 3.0 min (bands at 28 k-points) on 16 vCPUs (AMD EPYC), summing to 7.6 min.", "BoltzTraP2, band interpolation and Boltzmann transport (6 atoms, 12 bands, 709 irreducible k-points): 39 s on 4 vCPUs (AMD EPYC).", "BoltzTraP2, band interpolation and search for valleys (6 atoms, 12 bands, 709 irreducible k-points): 27 s on 4 vCPUs (AMD EPYC).", "Together these used 2.4 vCPU-hours."]}}